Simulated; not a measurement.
{"material": "amorphous Sb₂₈Se₅₂S₂₀", "nominal_atomic_percent": {"S": 20.0, "Sb": 28.0, "Se": 52.0}, "how_its_cells_were_made": "A learned potential (a NEP) cooled 6 melts of about 100 atoms (starting temperature 1200 K) at 0.7 K/ps, under 0.3 GPa, and another, PET-MAD, annealed them. VASP, in r²SCAN+rVV10 without spin, then relaxed each glass's atoms and volume at 0 K. The melts were cooled under a load, which was chosen to bring six trial glasses near their measured densities. So fast a quench leaves more disorder than a real glass has, and the composition may really crystallise or unmix.", "cell": "Number 4 of 6. One cell's values scatter about the glass's.", "atoms_in_the_cell": {"S": 20, "Sb": 28, "Se": 52}, "structure": {"method": "A learned potential's quench, last relaxed in r²SCAN+rVV10 by our DFT code.", "cubic_cell_side_angstrom": 14.261, "positions_angstrom": {"S": [[12.14, 8.02, 4.32], [8.73, 3.61, 5.59], [13.84, 4.0, 1.12], [13.88, 6.1, 7.02], [3.64, 1.39, 9.73], [8.59, 6.36, 10.74], [2.53, 5.66, 2.6], [8.88, 1.81, 0.5], [1.45, 0.11, 7.52], [8.69, 13.02, 12.33], [4.53, 8.86, 10.89], [9.42, 10.16, 10.3], [10.31, 4.26, 8.29], [12.47, 6.19, 10.4], [1.95, 3.36, 6.51], [4.86, 8.1, 5.03], [5.84, 6.5, 12.89], [6.33, 1.81, 4.84], [6.03, 2.1, 12.42], [13.31, 11.32, 10.65]], "Sb": [[10.18, 9.1, 5.39], [5.76, 9.62, 3.31], [13.79, 13.1, 1.59], [9.64, 12.85, 6.35], [9.89, 12.6, 10.14], [6.9, 7.42, 6.28], [3.78, 1.85, 7.29], [1.91, 3.27, 0.85], [9.7, 13.92, 1.64], [12.74, 13.39, 11.98], [12.54, 2.68, 2.91], [2.24, 13.05, 9.54], [0.12, 5.7, 12.07], [3.49, 3.61, 11.69], [0.0, 9.86, 13.8], [1.96, 5.48, 7.73], [6.31, 0.18, 14.09], [12.65, 4.02, 9.25], [6.38, 1.0, 10.25], [11.38, 9.34, 9.06], [4.06, 10.44, 7.47], [5.21, 0.1, 3.44], [10.85, 4.93, 5.6], [10.92, 7.44, 13.06], [1.58, 12.76, 5.67], [8.54, 3.01, 2.7], [13.83, 9.53, 5.21], [9.07, 2.14, 7.67]], "Se": [[13.75, 1.0, 10.44], [2.5, 9.2, 11.92], [1.33, 6.14, 4.38], [1.85, 14.23, 2.01], [13.23, 7.31, 0.02], [2.01, 1.87, 12.84], [7.98, 11.2, 13.31], [11.1, 12.17, 3.71], [1.59, 0.83, 4.17], [6.88, 3.41, 9.12], [8.52, 7.36, 4.25], [10.09, 7.64, 7.55], [1.49, 10.89, 8.11], [4.68, 12.14, 9.33], [9.84, 1.08, 3.78], [4.21, 8.04, 8.97], [4.1, 13.11, 13.19], [11.11, 0.58, 7.13], [7.46, 7.77, 12.14], [12.93, 13.59, 4.11], [4.47, 4.78, 3.25], [12.16, 10.44, 12.36], [3.57, 11.06, 3.05], [4.7, 10.9, 13.7], [4.19, 12.47, 5.63], [5.07, 1.79, 1.45], [7.02, 0.5, 6.6], [8.84, 4.56, 11.86], [6.11, 6.13, 2.28], [13.17, 10.55, 1.8], [9.14, 1.42, 10.26], [12.92, 3.32, 5.46], [12.08, 0.44, 0.54], [11.67, 11.26, 7.26], [9.59, 8.29, 0.94], [7.17, 9.93, 7.02], [1.64, 8.5, 4.07], [5.11, 4.13, 7.78], [0.94, 7.9, 10.78], [10.57, 4.92, 13.53], [7.2, 11.13, 4.9], [14.21, 8.27, 7.52], [1.37, 4.18, 9.99], [7.0, 12.84, 2.43], [9.75, 10.59, 0.64], [7.95, 12.8, 8.44], [12.47, 2.71, 11.52], [2.74, 5.33, 13.63], [6.71, 5.17, 0.2], [3.13, 9.97, 0.96], [0.63, 12.79, 13.41], [10.74, 4.62, 2.7]]}}, "density": {"method": "The volume that VASP's r²SCAN+rVV10 gave after the learned potential's quench.", "known_error": "It was about 4% under the measured density in 32 chalcogenide glasses and films.", "g_per_cm3": 4.67}, "thermal_conductivity": {"method": "Calculated by the harmonic theory of Allen and Feldman, in r²SCAN+rVV10 without spin, by our plane-wave PAW DFT code. That relaxed the cell's atoms again at its volume, to 0.003 eV/Å, and found its force constants by perturbation theory, at 300 eV and Γ. They were interpolated to 4×4×4 wavevectors. The long-ranged forces of the Born charges are left out in this cell, where the filled and empty levels at that k-point, which may be a defect's, lie within 0.5 eV, and the levels there are smeared by 0.05 eV. A mode's diffusivity sums its couplings to the others by the heat flux, and we gave that sum's delta function a Gaussian's standard deviation of 0.38 meV, which is four spacings of the lower half of the modes. The modes have Bose–Einstein statistics, and the structure is frozen at every temperature. Anharmonicity, the long free paths of sound waves, any electrons' heat and a film's interfaces are left out.", "known_error": "It usually reads low, and it failed its check on changes. For about 35 chalcogenide glasses and films at room temperature, it gave a median of about 0.75 of the measured value, and 0.6 to 1.15 for eight in ten. Most bulk selenides read about 0.7, as did Ge₂Sb₂Te₅, the best-measured film, while one laboratory's films and two Te-rich glasses mostly read high. It followed the changes among bulk Ge–Ga–Se glasses, but among like tellurides it did worse than assuming none. Other temperatures are unchecked, and many such glasses soften or crystallise below 600 K.", "at_300_k_w_per_m_k": 0.153, "along_x_y_and_z_at_300_k_w_per_m_k": [0.159, 0.137, 0.162], "by_temperature_w_per_m_k": {"100 K": 0.139, "150 K": 0.147, "200 K": 0.15, "250 K": 0.152, "300 K": 0.153, "400 K": 0.154, "500 K": 0.154, "600 K": 0.155}}, "run_times": ["r²SCAN+rVV10 relaxation, perturbation theory and Allen–Feldman sums in our DFT code (100 atoms): 594 s on 16 vCPUs (AMD EPYC)."]}